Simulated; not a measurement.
{"formula": "La2O3", "space_group": "P-3m1", "property": "a dopant's or impurity's charge states, levels and formation energy", "of": {"defect": "Sn on La's site"}, "series": ["Guests on La's site in La2O3 (P-3m1)", "Sn on La's site in different crystals"], "results": {"r²SCAN": {"method": {"name": "r²SCAN supercell at one k-point, searched from several starting structures in PBEsol, with more supplied afterwards, corrected for its size, and set against HSE06's band edges, with the energies of the states that are stable or nearly so from a larger supercell of 120 atoms", "program": "VASP 6.6.1 for the supercells and the alignment of the band edges, and our DFT code for the host's permittivities, gap in HSE06 and competing phases, with our own scripts for the search, the relaxations and the size correction", "known_error": "As it's run here, 16 levels of single donors were 0.12 eV from measured ones on average, or 39% of their mean depth. It gave no value for 4 more, which may be the harder ones. The tests of the method as it's run here weren't blind: the calculation, and our rules for which values count, were refined after results on those cases had been seen, though nothing was fitted to them. With earlier builds and no larger supercell, a blind test missed our pass mark on 20 donors, whose depths were 0.15 eV from measured ones on average (75% of the mean depth). Formation energies were checked only for 8 interstitial 3d metals in Si, and were 0.43 eV (16%) from measured ones on average, and mostly too low.", "formation_energies": "They are VASP's, all lowered by 0.14 eV, which is our DFT code's difference from it on single points at a charge of +1, each with its own elements. That is because VASP's PAW files here are lighter. At a charge of −7 the shifted energy still lies about 0.14 eV above our DFT code's."}, "values": {"host_band_gap_in_HSE06_eV": 5.28, "stable_charges": [1, -1, -5, -7], "further_charges_may_be_stable": true, "transition_levels": [{"charges": "+1/-1", "above_valence_band_eV": 2.9, "below_conduction_band_eV": 2.39}, {"charges": "-1/-5", "above_valence_band_eV": 4.52, "below_conduction_band_eV": 0.76}, {"charges": "-5/-7", "above_valence_band_eV": 5.0, "below_conduction_band_eV": 0.29}], "formation_energy_with_fermi_level_at_valence_band_top_eV": {"+1": -1.47, "0": 1.67, "-1": 4.33, "-2": 9.36, "-3": 13.62, "-4": 18.24, "-5": 22.42, "-6": 27.71, "-7": 32.41}, "formation_energy_with_fermi_level_in_mid_gap_eV": 1.18, "growth_for_these_energies": {"favours_the_defect": "most", "chemical_potentials_from_elements_at_0_K_eV": {"Sn": 0.0, "La": -4.48}, "in_equilibrium_with": ["elemental Sn", "solid La₂Sn₂O₇ from the Materials Project"]}, "capture_of_a_carrier": {"charge_before": -1, "captures": "hole", "zero_phonon_line_eV": 2.66, "relaxation_energy_eV": 1.12, "mean_phonon_energy_meV": 46, "huang_rhys_factor": 24.6, "classical_barrier_to_nonradiative_capture_eV": 0.53, "emission_peak_if_radiative_eV": 1.54, "emission_width_at_300_K_eV": 0.63}}, "bader_charges": {"method": "Bader's partition of r²SCAN's density in our DFT code, on VASP's structures and spins, in units of e. They are usually much smaller than formal charges.", "by_the_cell's_charge": {"+1": {"guest": 2.45, "atom_that_it_replaces": 2.09, "nearest_neighbours": [{"element": "O", "count": 6, "mean_charge": -1.38, "in_the_perfect_crystal": -1.4}]}, "−1": {"guest": 1.36, "atom_that_it_replaces": 2.09, "nearest_neighbours": [{"element": "O", "count": 4, "mean_charge": -1.37, "in_the_perfect_crystal": -1.37}]}, "−5": {"guest": -0.94, "atom_that_it_replaces": 2.09, "nearest_neighbours": [{"element": "O", "count": 1, "mean_charge": -1.4, "in_the_perfect_crystal": -1.44}]}, "−7": {"guest": -1.66, "atom_that_it_replaces": 2.09, "nearest_neighbours": [{"element": "La", "count": 6, "mean_charge": 1.87, "in_the_perfect_crystal": 2.09}, {"element": "O", "count": 6, "mean_charge": -1.39, "in_the_perfect_crystal": -1.39}]}}}, "second_code": {"method": "Our DFT code repeated the stable states in r²SCAN as single points on VASP's structures and spins, with its own PAW files and its own energies of the elements. It then searched each for a lower electronic state, with the spin free and the atoms held. The structures, the band edges, any change in a larger supercell and any hydrogen-like estimate are taken from the first calculation, so those aren't checked.", "levels_above_valence_band": {"(+1/−1)": {"VASP_eV": 2.9, "dft_eV": 2.92, "difference_as_percent_of_the_gap": 0.5}, "(−1/−5)": {"VASP_eV": 4.52, "dft_eV": 4.5, "difference_as_percent_of_the_gap": -0.3}, "(−5/−7)": {"VASP_eV": 5.0, "dft_eV": 4.93, "difference_as_percent_of_the_gap": -1.2}}, "formation_energy_from_the_elements_in_mid_gap": {"VASP_eV": 5.8, "dft_eV": 5.66, "difference_as_percent": -2.5}, "search_by_charge": {"+1": "It found no state more than 0.05 eV lower.", "−1": "It found no state more than 0.05 eV lower.", "−5": "It found no state more than 0.05 eV lower.", "−7": "It found no state more than 0.05 eV lower."}}, "g0w0": {"method": "Our DFT code ran G₀W₀ from r²SCAN, without spin–orbit coupling, on the host's own cell, with a k-mesh of 5×5×4, and on the defect's closed shells, with the supercell's 60 sites and one k-point. A closed shell's quasiparticle gives the level with the atoms held, and our own code corrects that for the cell's size, taking its charge as a point. VASP's energy of the relaxation that follows is added where an electron leaves, and subtracted where one arrives. A level that takes several electrons at once is the mean of its steps. These levels weren't converged in the cell's size or checked against measurements, and a d or f level can depend strongly on the functional from which G₀W₀ starts.", "host's_gap_eV": 5.56, "levels": {"(+1/−1)": {"r²SCAN's_level_as_percent_of_HSE06's_gap": 55, "G₀W₀'s_level_above_its_valence_band_eV": 2.97, "as_percent_of_its_gap": 53, "steps": [{"from_charge": 1, "to_charge": 0, "G₀W₀'s_level_with_the_atoms_held_eV": 5.15, "r²SCAN's_relaxation_energy_eV": 1.86, "change_in_a_larger_supercell_eV": 0.07}, {"from_charge": -1, "to_charge": 0, "G₀W₀'s_level_with_the_atoms_held_eV": 1.47, "r²SCAN's_relaxation_energy_eV": 1.12}]}, "(−5/−7)": {"r²SCAN's_level_as_percent_of_HSE06's_gap": 95, "G₀W₀'s_level_above_its_valence_band_eV": 5.17, "as_percent_of_its_gap": 93, "steps": [{"from_charge": -5, "to_charge": -6, "G₀W₀'s_level_with_the_atoms_held_eV": 5.91, "r²SCAN's_relaxation_energy_eV": 0.66, "change_in_a_larger_supercell_eV": 0.28}, {"from_charge": -7, "to_charge": -6, "G₀W₀'s_level_with_the_atoms_held_eV": 4.23, "r²SCAN's_relaxation_energy_eV": 0.59, "change_in_a_larger_supercell_eV": -0.01}]}}}}, "HSE06": {"method": {"name": "HSE06 supercell at one k-point, with the atoms relaxed from where r²SCAN left them after a search in PBEsol, and from the structures that were supplied afterwards, and corrected for its size, with r²SCAN's changes of energy in a larger supercell of 120 atoms", "program": "Our DFT code, after the semilocal runs in VASP 6.6.1, with our own scripts for the search, the relaxations and the size correction", "known_error": "As it's run here, 19 levels of single donors were 0.10 eV from measured ones on average, or 32% of their mean depth. It gave no value for 1 more, which may be the harder ones. The tests of the method as it's run here weren't blind: the calculation, and our rules for which values count, were refined after results on those cases had been seen, though nothing was fitted to them. With an earlier build of VASP, no larger supercell and the atoms held, a blind test missed our pass mark on 20 donors, whose depths were 0.13 eV from measured ones on average (59% of the mean depth)."}, "values": {"host_band_gap_eV": 5.23, "stable_charges": [1, -1, -5, -6], "transition_levels": [{"charges": "+1/-1", "above_valence_band_eV": 2.93, "below_conduction_band_eV": 2.3}, {"charges": "-1/-5", "above_valence_band_eV": 4.47, "below_conduction_band_eV": 0.76}, {"charges": "-5/-6", "above_valence_band_eV": 4.96, "below_conduction_band_eV": 0.27}], "further_charges_may_be_stable": true}}, "DD-RSH-CAM": {"method": {"name": "DD-RSH-CAM supercell at one k-point, with the atoms relaxed from where r²SCAN left them after a search in PBEsol, and from the structures that were supplied afterwards, and corrected for its size, with r²SCAN's changes of energy in a larger supercell of 120 atoms", "program": "Our DFT code, after the semilocal runs in VASP 6.6.1, with our own scripts for the search, the relaxations and the size correction", "known_error": "As it's run here, 20 levels of single donors were 0.15 eV from measured ones on average, or 50% of their mean depth, and mostly too deep. The tests of the method as it's run here weren't blind: the calculation, and our rules for which values count, were refined after results on those cases had been seen, though nothing was fitted to them. With an earlier build of VASP, no larger supercell and the atoms held, a blind test missed our pass mark on 17 donors, whose depths were 0.19 eV from measured ones on average (79% of the mean depth)."}, "values": {"host_band_gap_eV": 6.23, "stable_charges": [1, -1, -5], "transition_levels": [{"charges": "+1/-1", "above_valence_band_eV": 3.71, "below_conduction_band_eV": 2.52}, {"charges": "-1/-5", "above_valence_band_eV": 5.11, "below_conduction_band_eV": 1.12}], "further_charges_may_be_stable": true}}}, "agreement": "The functionals r²SCAN, HSE06 and DD-RSH-CAM agree that this defect can turn positive (a donor level) or negative (an acceptor level), but not on its charges: in r²SCAN it is stable at a charge of +1, −1, −5 and −7; in HSE06 at +1, −1, −5 and −6; in DD-RSH-CAM at +1, −1 and −5. A level counts here however deep it is, and needn't dope the crystal. Further charges may be stable in each. Of the levels that can be compared, (+1/−1) differs most: r²SCAN, HSE06 and DD-RSH-CAM put it 55%, 56% and 60% of the way up their gaps, and differ by 5% of the gap. These results aren't independent: they share the structures that were supplied, the hybrids otherwise start from r²SCAN's structures and spins, or from each other's, and try no other charge, and r²SCAN takes HSE06's band edges.", "formation_energy_from_the_elements_in_mid_gap": {"about": "The guest comes from its element at 0 K, and any atom that it replaces returns to its own, so no compound limits their chemical potentials. The Fermi level is in the middle of HSE06's gap, and each method has its own lowest charge there. The elements have r²SCAN's structures and magnetic orders in each method, but for weak moments and moves worth under 0.05 eV, and any change that r²SCAN found in a larger supercell is added in each. Unless it's noted otherwise, the r²SCAN and rev-vdW-DF2 values are VASP's, shifted by our DFT code's difference from it on single points in r²SCAN. The HSE06 value comes from the same code and supercells as its levels, with no dispersion forces. The rev-vdW-DF2 value comes from single points in VASP on r²SCAN's structures and spins, at each charge within 0.5 eV of the lowest in r²SCAN. HSE06's and rev-vdW-DF2's formation energies haven't been checked against measurements. HSE06's value rests on elemental La, and a hybrid is poorly suited to a metal with partly filled d bands.", "r²SCAN": {"program": "VASP, shifted towards our DFT code", "charge": 1, "energy_eV": 5.66}, "HSE06": {"program": "our DFT code", "charge": 1, "energy_eV": 5.63, "by_charge_with_fermi_level_at_valence_band_top_eV": {"+1": 3.02, "−1": 8.88, "−5": 26.76, "−6": 31.73}}, "rev-vdW-DF2": {"program": "VASP, shifted towards our DFT code", "charge": 1, "energy_eV": 5.72}, "agreement": {"on_the_sign": "they agree", "spread_eV": 0.09, "spread_as_percent_of_the_mean_size": 2}}, "explaining_quantities": {"about": "These are for the first supercell, and the charges that came out stable, except those whose energy is only an estimate. Each functional relaxes from the last one's structure, and stops once it's predicted to gain under 8 meV more (16 in r²SCAN, after its first step), so distances may be a few hundredths of an Å off its own minimum, or still the last one's. One k-point can split bonds that should be equal, by as much as 6% for a soft centre in a narrow gap, and so a splitting of that size doesn't show a real distortion. A guest's move off its site may be false too. Orbitals are Kohn–Sham ones at the supercell's one k-point, which misses the band edges, and count from that functional's own valence-band top with no correction for the cell's charge, so they aren't transition levels. The nearest atoms needn't all be bonded.", "host_band_edges_on_r²SCAN's_structure_with_the_mean_potentials_aligned": {"r²SCAN": {"valence_band_top_eV": 0.0, "conduction_band_bottom_eV": 4.24}, "HSE06": {"valence_band_top_eV": -0.69, "conduction_band_bottom_eV": 4.59}}, "host_static_permittivity_in_r²SCAN_principal_values": [26.0, 26.0, 26.7], "r²SCAN": {"moments_and_shares": "within VASP's atomic spheres", "nearest_atoms_of_the_replaced_atom_Å": {"O": [2.36, 2.36, 2.36, 2.45, 2.73, 2.73, 2.73]}, "by_charge": {"+1": {"nearest_atoms_Å": {"O": [2.11, 2.11, 2.12, 2.2, 2.2, 2.2], "La": [3.61]}, "guest_off_its_site_Å": 0.24, "largest_move_of_a_host_atom_Å": 1.08, "the_cell's_moment_μB": 0, "highest_filled_orbital": {"eV": 0.02, "percent_on_the_guest": 0}, "lowest_empty_orbital": {"eV": 3.95, "percent_on_the_guest": 26}}, "-1": {"nearest_atoms_Å": {"O": [2.21, 2.3, 2.3, 2.3, 3.12, 3.12, 3.12]}, "guest_off_its_site_Å": 0.13, "largest_move_of_a_host_atom_Å": 0.35, "the_cell's_moment_μB": 0, "highest_filled_orbital": {"eV": 1.32, "percent_on_the_guest": 36}, "lowest_empty_orbital": {"eV": 4.35, "percent_on_the_guest": 0}}, "-5": {"nearest_atoms_Å": {"O": [2.32, 3.36, 3.56, 3.6], "La": [3.29, 3.29, 3.5]}, "guest_off_its_site_Å": 0.89, "largest_move_of_a_host_atom_Å": 3.55, "the_cell's_moment_μB": 0, "highest_filled_orbital": {"eV": 2.45, "percent_on_the_guest": 50}, "lowest_empty_orbital": {"eV": 4.08, "percent_on_the_guest": 18}}, "-7": {"nearest_atoms_Å": {"O": [3.12, 3.23, 3.25, 3.36, 3.37, 3.44], "La": [3.21, 3.33, 3.35, 3.4, 3.54, 3.75]}, "guest_off_its_site_Å": 0.85, "largest_move_of_a_host_atom_Å": 1.85, "the_cell's_moment_μB": 0, "highest_filled_orbital": {"eV": 2.97, "percent_on_the_guest": 42}, "lowest_empty_orbital": {"eV": 4.13, "percent_on_the_guest": 9}}}}, "HSE06": {"moments_and_shares": "Hirshfeld's and Voronoi's, in our DFT code", "nearest_atoms_of_the_replaced_atom_Å": {"O": [2.36, 2.36, 2.36, 2.44, 2.73, 2.73, 2.73]}, "by_charge": {"+1": {"nearest_atoms_Å": {"O": [2.11, 2.11, 2.11, 2.19, 2.19, 2.19], "La": [3.61]}, "guest_off_its_site_Å": 0.24, "largest_move_of_a_host_atom_Å": 1.07, "the_cell's_moment_μB": 0, "highest_filled_orbital": {"eV": 0.01, "percent_on_the_guest": 0}, "lowest_empty_orbital": {"eV": 5.03, "percent_on_the_guest": 15}}, "-1": {"nearest_atoms_Å": {"O": [2.18, 2.29, 2.29, 2.3, 3.14, 3.14, 3.14]}, "guest_off_its_site_Å": 0.15, "largest_move_of_a_host_atom_Å": 0.36, "the_cell's_moment_μB": 0, "highest_filled_orbital": {"eV": 1.64, "percent_on_the_guest": 36}, "lowest_empty_orbital": {"eV": 5.42, "percent_on_the_guest": 0}}, "-5": {"nearest_atoms_Å": {"O": [2.31, 3.39, 3.6, 3.62], "La": [3.29, 3.29, 3.46]}, "guest_off_its_site_Å": 0.89, "largest_move_of_a_host_atom_Å": 3.56, "the_cell's_moment_μB": 0, "highest_filled_orbital": {"eV": 2.82, "percent_on_the_guest": 49}, "lowest_empty_orbital": {"eV": 4.97, "percent_on_the_guest": 21}}, "-6": {"nearest_atoms_Å": {"O": [2.8, 3.42, 3.46], "La": [3.3, 3.38, 3.52, 3.52]}, "guest_off_its_site_Å": 0.86, "largest_move_of_a_host_atom_Å": 3.68, "the_cell's_moment_μB": 1, "moment_on_the_guest_μB": 0.38, "highest_filled_orbital": {"eV": 3.17, "percent_on_the_guest": 40}, "lowest_empty_orbital": {"eV": 4.51, "percent_on_the_guest": 33}}}}, "DD-RSH-CAM": {"moments_and_shares": "Hirshfeld's and Voronoi's, in our DFT code", "nearest_atoms_of_the_replaced_atom_Å": {"O": [2.36, 2.36, 2.36, 2.44, 2.73, 2.73, 2.73]}, "by_charge": {"+1": {"nearest_atoms_Å": {"O": [2.1, 2.1, 2.1, 2.16, 2.16, 2.16], "La": [3.61]}, "guest_off_its_site_Å": 0.25, "largest_move_of_a_host_atom_Å": 1.1, "the_cell's_moment_μB": 0, "highest_filled_orbital": {"eV": 0.0, "percent_on_the_guest": 0}, "lowest_empty_orbital": {"eV": 6.22, "percent_on_the_guest": 9}}, "-1": {"nearest_atoms_Å": {"O": [2.14, 2.28, 2.28, 2.28, 3.18, 3.18, 3.18]}, "guest_off_its_site_Å": 0.17, "largest_move_of_a_host_atom_Å": 0.39, "the_cell's_moment_μB": 0, "highest_filled_orbital": {"eV": 1.93, "percent_on_the_guest": 40}, "lowest_empty_orbital": {"eV": 6.45, "percent_on_the_guest": 0}}, "-5": {"nearest_atoms_Å": {"O": [2.29, 3.43, 3.61, 3.64], "La": [3.29, 3.29, 3.45]}, "guest_off_its_site_Å": 0.91, "largest_move_of_a_host_atom_Å": 3.57, "the_cell's_moment_μB": 0, "highest_filled_orbital": {"eV": 3.13, "percent_on_the_guest": 50}, "lowest_empty_orbital": {"eV": 5.96, "percent_on_the_guest": 21}}}}}, "structure": {"host": {"relaxed_in": "r²SCAN", "relaxed_by": "our DFT code", "cell": {"a": 3.935, "c": 6.127}, "sites": [["La", "2d", "1/3", "2/3", 0.2462], ["O", "1a", 0, 0, 0], ["O", "2d", "1/3", "2/3", 0.6461]], "starting_structure": "a calculated one from the Materials Project"}, "defect_in_r²SCAN": {"supercell_vectors_Å": [[7.871, 0.0, -6.127], [-3.935, 6.816, -6.127], [3.935, 6.816, 6.127]], "the_16_nearest_atoms_from_the_guest_by_charge_Å": {"+1": [["O", 1.58, -0.94, 1.04], ["O", 0.03, 1.84, 1.04], ["O", -1.61, -0.9, 1.04], ["O", -1.58, 0.94, -1.2], ["O", -0.02, -1.84, -1.2], ["O", 1.6, 0.9, -1.2], ["La", -1.92, -1.11, -2.84], ["La", 1.93, -1.11, -2.84], ["La", 0.0, 2.22, -2.84], ["O", 0.0, 0.0, -3.65], ["O", 0.0, 0.0, 3.76], ["La", 1.88, 3.34, 0.26], ["La", -3.83, -0.05, 0.26], ["La", 1.95, -3.3, 0.26], ["La", -1.88, 3.35, 0.26], ["La", 3.84, -0.04, 0.26]], "-1": [["O", 0.0, 0.0, 2.21], ["O", -1.94, -1.12, 0.51], ["O", 0.0, 2.24, 0.51], ["O", 1.94, -1.13, 0.51], ["O", -2.27, 1.3, -1.7], ["O", 2.26, 1.31, -1.7], ["O", 0.01, -2.62, -1.7], ["La", 1.96, -1.14, 2.97], ["La", 0.0, 2.27, 2.97], ["La", -1.97, -1.13, 2.97], ["O", 0.0, 0.0, -3.77], ["La", -0.01, 2.26, -3.08], ["La", 1.96, -1.13, -3.08], ["La", -1.95, -1.14, -3.08], ["La", 3.92, 0.02, -0.14], ["La", -1.99, 3.38, -0.14]], "-5": [["O", 0.09, -1.79, -1.49], ["La", 1.88, -2.7, 0.07], ["La", -2.05, -2.57, 0.11], ["O", -2.29, 1.74, 1.73], ["La", 1.81, -0.44, -2.96], ["O", -0.13, 3.49, 0.7], ["O", -0.05, 0.92, 3.48], ["O", -2.34, 2.23, -1.58], ["La", -2.14, -0.23, -2.92], ["O", -0.11, 0.83, -3.56], ["La", -2.14, -0.19, 2.99], ["O", 1.96, 2.75, -1.56], ["La", 1.85, -0.32, 3.29], ["O", -0.07, -3.75, 0.78], ["O", -3.49, -0.96, 1.27], ["La", -3.83, 0.86, 0.06]], "-7": [["O", 0.54, 0.23, 3.07], ["La", -1.48, -1.08, 2.65], ["O", -1.54, 1.7, -2.28], ["O", 3.08, -1.02, -0.14], ["La", -3.28, 0.12, -0.52], ["La", -1.27, -3.06, -0.48], ["O", 0.54, 3.31, 0.25], ["O", 0.9, -2.37, -2.21], ["La", 2.52, -0.73, 2.17], ["O", -2.9, -1.67, 0.79], ["La", 0.45, 2.54, 2.43], ["La", -1.34, -0.77, -3.42], ["La", -1.54, 3.53, -0.52], ["O", 2.63, 2.1, -2.09], ["O", -1.28, -3.36, 1.9], ["O", 0.65, 0.28, -4.04]]}}}, "notes": {"on all the methods": ["Charges from +1 to −7 were calculated, in a supercell of 60 atoms whose images lie 10.0 Å apart. There, at one mean-value k-point, away from Γ, VASP relaxed 45 defect structures with PBEsol, and then, with r²SCAN, the best at each charge that the defect held. A relaxation stops, often at its first step in the second functional, once it is predicted to gain under 4 meV more in the first or 8 meV in the second (16 after its first step), and that gain is counted. One that runs out of steps may have up to 50 meV left. The size correction (after Kumagai and Oba) uses a static permittivity of 26 to 27 by axis. Of the structures in PBEsol, 28 began from random distortions, at charges of +1, 0 and −1. Where PBEsol left other forms near the best there, the lowest few were relaxed in r²SCAN too. Last, three in PBEsol began from the best structure of a nearby charge. That stage found no clearly lower state that is counted. After all that, seven more structures were supplied, since other runs of ours suggested a lower state or a further stable charge. At −2, −3, −4, −5, −6 and −7 there were six from a separate search of ours for the same defect, in r²SCAN and HSE06, whose moves of the atoms were copied from a wider supercell. At −6 there was one that we had relaxed from the structure that was supplied at the next charge. Each was relaxed in r²SCAN in the first supercell and, if it was sound there, in the larger one, which decides. At −2, −3, −4, −5, −6 and −7 it gave the only state that the defect holds by itself in r²SCAN. This study's search in PBEsol hadn't reached −2, −3, −4, −5, −6 and −7.", "Only the nearest neighbours are listed, so longer bonds may be left out.", "Every value leaves out spin–orbit coupling, which in r²SCAN hardly changes the host's gap.", "The host was relaxed with its symmetry kept. On a coarser k-mesh that both codes took, VASP's gap with the supercell's PAW files differs from our DFT code's in HSE06 by +0.012 eV (+0.2%), and in DD-RSH-CAM by +0.013 eV (+0.2%).", "DD-RSH-CAM's share of exact exchange comes from the electronic permittivity in r²SCAN, and wasn't made self-consistent. Fitted to the screening in the random-phase approximation on r²SCAN's bands, its inverse range is 1.44 Å⁻¹.", "The search can still miss a lower structure. In 91 settled defects of a random sample, twelve further random starting structures at each charge that they held lowered the least energy at some Fermi level by over 0.1 eV in 11, in r²SCAN's first supercell. The median of those falls was 0.4 eV (17% of the gap), and the largest 1.9 eV. Counting unstable charges too, 27 of 424 states fell by over 0.1 eV. This record's values include no such further random structures.", "To scale any error here, 0.1 eV is 1.9% of this crystal's gap in HSE06. The tests and other runs of ours that the methods' notes cite mostly used earlier builds of the programs."], "on r²SCAN": ["Aligned by the mean electrostatic potential, HSE06's valence-band top lies 0.69 eV below r²SCAN's, and its conduction-band bottom 0.35 eV above r²SCAN's, whose gap is 4.24 eV with the supercell's settings. Unless it is said below, a deep level stays put while those edges move, so its depth changes by that edge's shift.", "With r²SCAN, VASP also relaxed the states that are stable or nearly so in a larger supercell, of 120 atoms whose images lie 13.6 Å apart, and corrected them likewise. That changed their energies by −0.06 eV at +1, +0.01 eV at 0, +0.01 eV at −1, +0.04 eV at −2, +0.13 eV at −3, +0.23 eV at −4, −0.03 eV at −5, +0.25 eV at −6 and +0.23 eV at −7. The results include those changes, while the structures and the relaxation that follows a capture are the first cell's. Any other charge takes the change of the nearest one that was repeated. Counting from the valence-band top, the first cell alone gave (+1/−1) at 2.86 eV; (−1/−5) at 4.53 eV; (−5/−7) at 4.86 eV. A still larger cell might move (−5/−7) by up to as much again, either way.", "The level (+1/−1) takes more than one electron at once (negative U), and there the charge 0 lies 0.23 eV higher. The level (−1/−5) takes more than one electron at once (negative U), and there the charge −2 lies 0.50 eV higher, −3 lies 0.24 eV higher and −4 lies 0.34 eV higher. The level (−5/−7) takes more than one electron at once (negative U), and there the charge −6 lies 0.29 eV higher.", "At a charge of +1, it has 6 O at 2.11 to 2.20 Å, where La had 7 O at 2.37 to 2.73 Å (of which 1 O is now 3.76 Å away), and one O atom has moved 1.1 Å away from the defect's site. At a charge of −1, it has 4 O at 2.21 to 2.30 Å, where La had 7 O at 2.37 to 2.73 Å (of which 3 O are now 3.12 Å away). At a charge of −5, it has 1 O at 2.32 Å, where La had 7 O at 2.37 to 2.73 Å (of which 6 O are now 3.36 to 3.84 Å away), and lies 0.9 Å off the site, and one O atom has moved 3.6 Å off its site. At a charge of −7, it has 6 O at 3.12 to 3.44 Å and 6 La at 3.21 to 3.75 Å, where La had 7 O at 2.37 to 2.73 Å and 1 La at 3.78 Å (of which 1 O is now 3.96 Å away), and lies 0.9 Å off the site, and one O atom has moved 1.9 Å away from the defect's site.", "At a charge of −3 it or the atoms near it can rearrange, but the best such structure that was found misses being stable by 0.24 eV where it comes nearest: it has 3 O at 2.28 to 2.35 Å, where La had 7 O at 2.37 to 2.73 Å (of which 4 O are now 3.29 to 3.57 Å away), and lies 0.8 Å off the site, and one O atom has moved 0.9 Å away from the defect's site.", "At a charge of −1 the defect can capture a hole from the valence-band top, which frees 2.66 eV. The atoms then move, by 2.7 amu^½ Å in mass-weighted distance, and give 1.12 eV to phonons, so the emission peaks at 1.54 eV. Of that relaxation, 0.34 eV is the correction for the cell's size, mostly for the ions' polarisation beyond it. The motion and its forces are only those within the cell. By the forces that set off that motion, the phonons' mean energy is 46 meV, and so the Huang–Rhys factor is 25. That makes the band 0.53 eV wide at half its height in the cold, and 0.63 eV at 300 K. The two states' parabolas cross 0.53 eV up, which is the classical barrier to capture without light. Any error in HSE06's gap passes into these energies. This capture is at the level (0/−1), 2.66 eV above the valence-band top and 2.62 eV below the conduction-band bottom. That isn't among the levels above, since the state at a charge of 0 misses being stable by 0.23 eV where it comes nearest. In that state, with one unpaired electron and 40% of the atoms' spin on one Sn, it has 4 O at 2.10 to 2.13 Å, where La had 7 O at 2.37 to 2.73 Å (of which 3 O are now 3.17 Å away), and lies 0.3 Å off the site. Stiff modes rule the phonons' mean energy, so the Huang–Rhys factor is a lower bound. The hole is taken from its band's edge, though by this method it first traps itself in this crystal, by 0.55 eV, which would lower the zero-phonon line by as much. In our tests of an earlier version of this method in GaN, emission peaks were 0.15 to 0.9 eV too low, or 4 to 26% of its gap.", "Much of the conduction-band bottom lies on La, whose 4f levels r²SCAN misplaces, so the defect's levels are less sure than usual. That near the conduction-band bottom, and at so high a charge, (−5/−7) may not lie in the gap at all, given the error of the correction for the cell's size. At a charge of −7 the correction for the cell's size is 3.1 eV. It takes the charge as a point, and hasn't been tested here at so high a charge, so what rests on that state is less sure than usual. The study stops at a charge of −7, though the defect may have room for more electrons. So a level may be missing, and the formation energy too high where the Fermi level is high.", "O₂ is taken as no richer than at 1000 K and 1 bar, and all else is at 0 K. With the Fermi level less than 1.47 eV above the valence-band top, or less than 0.95 eV below the conduction-band bottom, its energy is below zero, so it would form until it had pushed the Fermi level back.", "The size correction reaches 3.1 eV in the first supercell, so the energy at a charge of −5, −6 and −7 is less sure. The level (−5/−7) lies inside r²SCAN's own conduction band, and would leave the gap if it moved with that edge to HSE06's. HSE06 often makes so wide a gap too narrow, by a few tenths of an eV or, in the widest, by over 2 eV, so levels may lie further from one edge or both than is given, and one just inside the true gap may be missed. The edges' error also passes into the formation energies of charged states, and of those with a shallow or localised carrier.", "The chemical potentials rest on energies at 0 K in r²SCAN, by our DFT code, of the elements, the host and any competing phases, each relaxed within its symmetry and searched for lower magnetic states in small cells. Those phases were picked from lists of known and predicted crystals by earlier calculations and learned potentials' estimates, so one may have been missed. Unmeasured cells that seem to be only the host with a little of the guest weren't counted."], "on HSE06": ["Our DFT code then relaxed the perfect cell and ten of the defect's structures in HSE06, on the same lattice. The perfect cell's atoms moved by up to 0.01 Å, which gained 0.01 eV, and the defect's structures were given the same moves beforehand. The valence-band top and the gap of 5.23 eV are HSE06's by our DFT code for the crystal's own cell, whose atoms were relaxed likewise, but on a k-mesh and with its symmetry kept. That narrowed the gap by 0.05 eV.", "At each structure's end our DFT code searched for a lower electronic state, with the net spin free. The atoms were held in that search, so it can miss a state that is lower only once they have moved. For the states that count it found none more than 0.03 eV lower.", "Last, this hybrid relaxed the defect straight from each supplied structure. At −2, −3, −4, −5 and −6 that gave the state that counts, whose gain on relaxing is from there. At −7 that came to no usable end.", "With r²SCAN, VASP also relaxed the states that are stable or nearly so in a larger supercell, of 120 atoms whose images lie 13.6 Å apart, and corrected them likewise. That changed their energies by −0.06 eV at +1, +0.01 eV at 0, +0.01 eV at −1, +0.04 eV at −2, +0.13 eV at −3, +0.23 eV at −4, −0.03 eV at −5, +0.25 eV at −6 and +0.23 eV at −7. HSE06 wasn't run in that cell, and its energies at those charges are given the same changes. A still larger cell might move a level by up to as much again, either way. Any other charge takes the change of the nearest one that was repeated.", "As the Fermi level rises through the gap, the defect's charge goes from +1 to −1, then −5, then −6. (+1/−1) lies 2.93 eV above the valence-band top and 2.30 eV below the conduction-band bottom. It takes more than one electron at once (negative U), and there the charge 0 lies 0.30 eV higher. (−1/−5) lies 4.47 eV above the valence-band top and 0.76 eV below the conduction-band bottom. It takes more than one electron at once (negative U), and there the charge −2 lies 0.50 eV higher, −3 lies 0.22 eV higher and −4 lies 0.31 eV higher. (−5/−6) lies 4.96 eV above the valence-band top and 0.27 eV below the conduction-band bottom.", "Counting from the valence-band top, the study from r²SCAN's energies, in HSE06's gap of 5.28 eV on r²SCAN's structure, has (+1/−1) at 2.90 eV; (−1/−5) at 4.52 eV; (−5/−7) at 4.99 eV.", "At a charge of +1, it has 6 O at 2.11 to 2.19 Å, where La had 7 O at 2.36 to 2.73 Å (of which 1 O is now 3.76 Å away), and one O atom has moved 1.1 Å away from the defect's site. At a charge of −1, it has 4 O at 2.18 to 2.30 Å, where La had 7 O at 2.36 to 2.73 Å (of which 3 O are now 3.14 Å away). At a charge of −5, it has 1 O at 2.31 Å, where La had 7 O at 2.36 to 2.73 Å (of which 6 O are now 3.39 to 3.81 Å away), and lies 0.9 Å off the site, and one O atom has moved 3.6 Å off its site. At a charge of −6, with one unpaired electron and 38% of the atoms' spin on one Sn, it has 2 O at 2.80 to 3.42 Å and 2 La at 3.30 to 3.38 Å, where La had 7 O at 2.36 to 2.73 Å (of which 5 O are now 3.46 to 3.89 Å away), and lies 0.9 Å off the site, and one O atom has moved 3.7 Å off its site.", "At a charge of −3 it can rearrange, but the best such structure that was found misses being stable by 0.22 eV where it comes nearest: it has 3 O at 2.26 to 2.36 Å, where La had 7 O at 2.36 to 2.73 Å (of which 4 O are now 3.33 to 3.59 Å away), and lies 0.8 Å off the site, and one O atom has moved 1.0 Å away from the defect's site.", "The defect's own relaxation in HSE06 gained 0.03 eV at +1, 0.03 eV at 0, 0.03 eV at −1, 0.68 eV at −2, 1.03 eV at −3, 1.09 eV at −4, 1.53 eV at −5 and 0.05 eV at −6.", "The following capture's numbers are only for information, and aren't settled, since one of its two states isn't counted as stable. At a charge of −1 the defect can capture a hole from the valence-band top, which frees 2.63 eV. The atoms then move, by 2.7 amu^½ Å in mass-weighted distance, and give 1.21 eV to phonons, so the emission peaks at 1.43 eV. Of that relaxation, 0.35 eV is the correction for the cell's size, mostly for the ions' polarisation beyond it. The motion and its forces are only those within the cell. By the forces that set off that motion, the phonons' mean energy is 48 meV, and so the Huang–Rhys factor is 25. That makes the band 0.57 eV wide at half its height in the cold, and 0.66 eV at 300 K. The two states' parabolas cross 0.42 eV up, which is the classical barrier to capture without light. Any error in HSE06's gap passes into these energies. This capture is at the level (0/−1), 2.63 eV above the valence-band top and 2.60 eV below the conduction-band bottom. That isn't among the levels above, since the state at a charge of 0 misses being stable by 0.30 eV where it comes nearest. In that state, with one unpaired electron and 40% of the atoms' spin on one Sn, it has 4 O at 2.10 Å, where La had 7 O at 2.36 to 2.73 Å (of which 3 O are now 3.19 Å away), and lies 0.3 Å off the site.", "Much of the conduction-band bottom lies on La, whose 4f levels r²SCAN misplaces, so the defect's levels are less sure than usual. That near the conduction-band bottom, and at so high a charge, (−5/−6) may not lie in the gap at all, given the error of the correction for the cell's size. At a charge of −6 the correction for the cell's size is 2.5 eV. It takes the charge as a point, and hasn't been tested here at so high a charge, so what rests on that state is less sure than usual.", "HSE06 often makes so wide a gap too narrow, by a few tenths of an eV or, in the widest, by over 2 eV, so levels may lie further from one edge or both than is given, and one just inside the true gap may be missed.", "The search was cut short on the side of more negative charges, so one that isn't counted may be stable near the conduction band."], "on DD-RSH-CAM": ["Our DFT code then relaxed the perfect cell and ten of the defect's structures in DD-RSH-CAM, on the same lattice. The perfect cell's atoms moved by up to 0.01 Å, which gained 0.03 eV, and the defect's structures were given the same moves beforehand. The valence-band top and the gap of 6.23 eV are DD-RSH-CAM's by our DFT code for the crystal's own cell, whose atoms were relaxed likewise, but on a k-mesh and with its symmetry kept. That narrowed the gap by 0.07 eV. DD-RSH-CAM's share of exact exchange falls from 100% at short range to 22% at long range, which is the inverse of the crystal's electronic permittivity, and is half way between at 0.3 Å.", "At each structure's end our DFT code searched for a lower electronic state, with the net spin free. The atoms were held in that search, so it can miss a state that is lower only once they have moved. For the states that count it found none more than 0.03 eV lower.", "Last, this hybrid relaxed the defect straight from each supplied structure. At −2, −3, −4 and −5 that gave the state that counts, whose gain on relaxing is from there. At −6 and −7 that came to no usable end.", "With r²SCAN, VASP also relaxed the states that are stable or nearly so in a larger supercell, of 120 atoms whose images lie 13.6 Å apart, and corrected them likewise. That changed their energies by −0.06 eV at +1, +0.01 eV at 0, +0.01 eV at −1, +0.04 eV at −2, +0.13 eV at −3, +0.23 eV at −4, −0.03 eV at −5, +0.25 eV at −6 and +0.23 eV at −7. DD-RSH-CAM wasn't run in that cell, and its energies at those charges are given the same changes. A still larger cell might move a level by up to as much again, either way. Any other charge takes the change of the nearest one that was repeated.", "As the Fermi level rises through the gap, the defect's charge goes from +1 to −1, then −5. (+1/−1) lies 3.71 eV above the valence-band top and 2.52 eV below the conduction-band bottom. It takes more than one electron at once (negative U), and there the charge 0 lies 0.29 eV higher. (−1/−5) lies 5.11 eV above the valence-band top and 1.12 eV below the conduction-band bottom. It takes more than one electron at once (negative U), and there the charge −2 lies 0.50 eV higher, −3 lies 0.21 eV higher and −4 lies 0.31 eV higher.", "Counting from the valence-band top, the study from r²SCAN's energies, in HSE06's gap of 5.3 eV, has (+1/−1) at 2.90 eV; (−1/−5) at 4.52 eV; (−5/−7) at 4.99 eV. That puts (+1/−1) 2.39 eV, (−1/−5) 0.76 eV and (−5/−7) 0.29 eV below HSE06's conduction-band bottom.", "At a charge of +1, it has 6 O at 2.10 to 2.16 Å, where La had 7 O at 2.36 to 2.73 Å (of which 1 O is now 3.78 Å away), and one O atom has moved 1.1 Å away from the defect's site. At a charge of −1, it has 4 O at 2.14 to 2.28 Å, where La had 7 O at 2.36 to 2.73 Å (of which 3 O are now 3.18 Å away). At a charge of −5, it has 1 O at 2.29 Å, where La had 7 O at 2.36 to 2.73 Å (of which 6 O are now 3.43 to 3.80 Å away), and lies 0.9 Å off the site, and one O atom has moved 3.6 Å off its site.", "At a charge of −3 it can rearrange, but the best such structure that was found misses being stable by 0.21 eV where it comes nearest: it has 3 O at 2.22 to 2.35 Å, where La had 7 O at 2.36 to 2.73 Å (of which 4 O are now 3.40 to 3.62 Å away), and lies 0.8 Å off the site, and one O atom has moved 1.0 Å away from the defect's site.", "The defect's own relaxation in DD-RSH-CAM gained 0.07 eV at +1, 0.07 eV at 0, 0.05 eV at −1, 0.72 eV at −2, 1.07 eV at −3, 1.15 eV at −4 and 1.67 eV at −5.", "The following capture's numbers are only for information, and aren't settled, since one of its two states isn't counted as stable. At a charge of −1 the defect can capture a hole from the valence-band top, which frees 3.42 eV. The atoms then move, by 3.2 amu^½ Å in mass-weighted distance, and give 1.34 eV to phonons, so the emission peaks at 2.08 eV. Of that relaxation, 0.37 eV is the correction for the cell's size, mostly for the ions' polarisation beyond it. The motion and its forces are only those within the cell. By the forces that set off that motion, the phonons' mean energy is 49 meV, and so the Huang–Rhys factor is 27. That makes the band 0.60 eV wide at half its height in the cold, and 0.70 eV at 300 K. The two states' parabolas cross 0.80 eV up, which is the classical barrier to capture without light. Any error in DD-RSH-CAM's gap passes into these energies. This capture is at the level (0/−1), 3.42 eV above the valence-band top and 2.82 eV below the conduction-band bottom. That isn't among the levels above, since the state at a charge of 0 misses being stable by 0.29 eV where it comes nearest. In that state, with one unpaired electron and 40% of the atoms' spin on one Sn, it has 4 O at 2.07 Å, where La had 7 O at 2.36 to 2.73 Å (of which 3 O are now 3.26 Å away), and lies 0.3 Å off the site.", "Much of the conduction-band bottom lies on La, whose 4f levels r²SCAN misplaces, so the defect's levels are less sure than usual. At a charge of −5 the correction for the cell's size is 1.8 eV. It takes the charge as a point, and hasn't been tested here at so high a charge, so what rests on that state is less sure than usual.", "In our tests on oxides of Zn, Cd or main-group metals, DD-RSH-CAM's gap was usually wider than the measured one, in nine of them by 0.7 eV on average. So this gap may be too wide, and levels may lie nearer one edge or both than is given.", "The search was cut short on the side of more negative charges, so one that isn't counted may be stable near the conduction band."]}, "run_times": ["HSE06 single point, with a search for lower states, in our DFT code (60 atoms): 315 s on 8 vCPUs (AMD EPYC).", "HSE06 relaxation, with a search for lower states, in our DFT code, 3 runs (60 atoms): 194 to 2,740 s each on 8 vCPUs (AMD EPYC, Intel Xeon).", "HSE06 band edges of the host in our DFT code (5 atoms): 12 s on 16 vCPUs (AMD EPYC).", "HSE06 relaxation of the host's own cell in our DFT code (5 atoms): 23 s on 8 vCPUs (AMD EPYC).", "HSE06 band edges of the host in our DFT code (5 atoms): 26 s on 8 vCPUs (AMD EPYC).", "HSE06 relaxation, with a search for lower states, in our DFT code, 3 runs (60 atoms): 15 to 21 s each on one H200.", "DD-RSH-CAM single point, with a search for lower states, in our DFT code (60 atoms): 382 s on 8 vCPUs (AMD EPYC).", "DD-RSH-CAM relaxation, with a search for lower states, in our DFT code, 3 runs (60 atoms): 399 to 5,979 s each on 8 vCPUs (AMD EPYC, Intel Xeon).", "DD-RSH-CAM band edges of the host in our DFT code (5 atoms): 14 s on 16 vCPUs (AMD EPYC).", "DD-RSH-CAM relaxation of the host's own cell in our DFT code (5 atoms): 40 s on 8 vCPUs (Intel Xeon).", "DD-RSH-CAM band edges of the host in our DFT code (5 atoms): 98 s on 8 vCPUs (Intel Xeon).", "DD-RSH-CAM relaxation, with a search for lower states, in our DFT code, 3 runs (60 atoms): 23 to 36 s each on one H200.", "HSE06 relaxation, with a search for lower states, in our DFT code, 6 runs (60 atoms): 27 to 56 s each on one H100.", "HSE06 single point, with a search for lower states, in our DFT code (60 atoms): 16 s on one H200.", "DD-RSH-CAM relaxation, with a search for lower states, in our DFT code, 6 runs (60 atoms): 38 to 77 s each on one H100.", "DD-RSH-CAM single point, with a search for lower states, in our DFT code (60 atoms): 19 s on one H200.", "HSE06 single point of a reference in our DFT code, 2 runs (2 to 4 atoms): 22 to 67 s each on 8 vCPUs (AMD EPYC).", "r²SCAN single point, with a search for lower states, in our DFT code, 5 runs (60 atoms): 45 to 196 s each on 8 vCPUs (AMD EPYC, AMD EPYC 9755).", "r²SCAN single point of a reference in our DFT code, 2 runs (2 to 4 atoms): 3 to 5 s each on 8 vCPUs (AMD EPYC).", "G₀W₀ of the host in our DFT code (5 atoms): 14 s on 16 vCPUs (AMD EPYC).", "G₀W₀ of a doped supercell in our DFT code, 4 runs (60 atoms): 197 to 356 s each on 16 vCPUs (AMD EPYC, Intel Xeon)."]}